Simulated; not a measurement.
{"formula": "V2WO8", "space_group": "Cm", "property": "point defect", "of": {"defect": "interstitial H"}, "method": {"name": "HSE06 supercell at one k-point, with the atoms held where r²SCAN left them after a search in PBEsol, and corrected for its size", "program": "VASP 6.6.1, with our DFT code for the band gap and the permittivities, and pydefect 0.10.1 for the correction"}, "notes": ["Charges from +1 to −1 were calculated, in a supercell of 99 atoms whose images lie 11.0 Å apart. There, at one mean-value k-point, away from Γ, VASP relaxed ten defect structures with PBEsol, and then, with r²SCAN, the best at each charge that the defect held. A relaxation stops, often at its first step in the second functional, once it is predicted to gain under 4 meV more in the first or 8 meV in the second, and that gain is counted. One that runs out of steps may have up to 50 meV left. The size correction (after Kumagai and Oba) uses a static permittivity of 6 to 127 by axis.", "Only its likeliest places were calculated, so a lower one may have been missed. Only the nearest neighbours are listed, so longer bonds may be left out.", "In such a compound of V and W, HSE06's gap may be too wide as well as too narrow, and the levels' depths err with it.", "The remaining notes are on the crystal's structure and ground state.", "The gap in r²SCAN is typically 20 to 30% too narrow, by our tests."], "caution": "Some of these results are doubtful; see the notes after them.", "values": {"host_band_gap_eV": 2.67, "stable_charges": [1, 0], "further_charges_may_be_stable": true, "transition_levels": [{"charges": "+1/0", "above_valence_band_eV": 2.3, "below_conduction_band_eV": 0.36}]}, "structure": {"cell": {"a": 18.967, "b": 3.665, "c": 4.107, "beta": 90.12}, "sites": [["V", "2a", 0, 0, 0], ["V", "2a", 0.3792, 0, 0.2066], ["W", "2a", 0.1899, 0, 0.0252], ["O", "2a", 0.0007, 0, 0.6158], ["O", "2a", 0.0908, 0, 0.0978], ["O", "2a", 0.1898, 0, 0.6052], ["O", "2a", 0.2884, 0, 0.1023], ["O", "2a", 0.3777, 0, 0.5907], ["O", "2a", 0.4806, 0, 0.0955], ["O", "2a", 0.6894, 0, 0.1147], ["O", "2a", 0.8981, 0, 0.112]], "relaxed_in": "r²SCAN", "starting_structure": "a calculated one from the Alexandria database"}, "ground_state": {"method": "r²SCAN", "program": "our DFT code", "energy_above_hull_meV_per_atom": 25, "magnetic_order": "none"}, "notes_on_the_results": {"notes": ["VASP then ran HSE06 on two of the defect's structures and on the perfect cell, with the atoms held. Those are the states that were stable in r²SCAN or might become so, and the hybrid hasn't tested any other charge. The valence-band top is the perfect cell's highest level, moved by r²SCAN's step from its k-point to the true top, and the gap of 2.7 eV is HSE06's by our DFT code. These values leave out spin–orbit coupling, which hardly changes the ground state's gap.", "As the Fermi level rises through the gap, the defect's charge goes from +1 to 0. (+1/0) lies 2.30 eV above the valence-band top and 0.36 eV below the conduction-band bottom. No negative state was found to be stable in the gap (but no starting structure put a second electron into the first one's distortion).", "Counting from the valence-band top, the study from r²SCAN's energies, in the same gap, has (+1/0) at 2.44 eV. That study's energy at a charge of 0 isn't plain r²SCAN's, whose self-interaction tends to spread a carrier. The trapped electron's energy is taken from its orbital, as calculated in the same structure without that carrier.", "At a charge of +1, it has 1 O at 0.99 Å. At a charge of 0, with one unpaired electron and 60% of the atoms' spin on one V, it has 1 O at 0.98 Å.", "At a charge of 0, HSE06 leaves a force of 1.4 eV/Å, net of any in the perfect cell, on an atom, so that state might gain up to some tenths of an eV by relaxing."], "on_the_method": {"known_error": "This sort of defect wasn't checked systematically, but donors' levels deeper than 0.1 eV were 0.3 eV from measured ones on average, and anion vacancies' 0.5 eV."}}, "run_times": {"this_property": ["Our DFT code, r²SCAN single point (11 atoms, 60 k-points): 7 s on 4 vCPUs (AMD EPYC).", "Our DFT code, HSE06 single point with band energies (11 atoms, 64 k-points, bands at 5 k-points): 89 s on 16 vCPUs (AMD EPYC).", "Our DFT code, r²SCAN single point with band energies (11 atoms, 189 k-points, bands at 4 k-points): 16 s on 4 vCPUs (AMD EPYC).", "Our DFT code, r²SCAN DFPT Γ-point phonons, permittivity and Born charges with their ground state (11 atoms, 100 k-points, further k-points of its own for the field's response): 35 s on 16 vCPUs (AMD EPYC).", "Our DFT code, r²SCAN DFPT Γ-point phonons with their ground state (11 atoms, 432 k-points): 59 s on 16 vCPUs (AMD EPYC).", "pydefect, finite-size charge corrections, 16 runs: 2 to 4 s each on 4 vCPUs (Intel Xeon), summing to 46 s.", "Its runs, timed or not, include those on the perfect crystal, and the semilocal search for the defect's structures."]}}